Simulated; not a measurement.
{"formula": "BiF3", "space_group": "Cmcm", "property": "electric field gradients and quadrupole couplings", "method": {"name": "r²SCAN+rVV10", "program": "dft", "known_error": "In our tests on 74 crystals, 83 quadrupole couplings of various elements lay typically 10% from the measured ones, and within 25% four times in five, though small ones can be far off."}, "notes": ["The gradients are for atoms at rest. Vzz is the tensor's principal value of largest size. A coupling is the size of eQVzz/h, for the isotope's tabulated quadrupole moment Q (Stone, IAEA, INDC(NDS)-0833, 2021, and for Bi arXiv:2503.19488). A site's number counts its element's sites in the structure's order. The gradients are calculated with harder PAW data than usual, which can change the gradients at elements other than Bi by about a tenth.", "Spin–orbit coupling is left out, which can move the gradients at and beside Bi. In our tests it moved some heavy elements' by next to nothing, and Bi's in Bi₂Se₃ by over half.", "The remaining notes are on the crystal's structure and ground state.", "Without spin–orbit coupling, the gap in r²SCAN+rVV10 of a compound of Pb, Bi or Po can be far wider than the real one, as it is in PbTe and Bi₂Te₃.", "With spin–orbit coupling a gap in r²SCAN+rVV10 is usually too narrow, so it needn't be nearer the real one than the gap without."], "caution": "Some of these results are doubtful; see the notes after them.", "values": {"sites": {"Bi": {"Vzz_1e21_V_per_m2": -11.6, "asymmetry": 0.38, "Vzz_axis": "along a", "isotope": "209Bi", "quadrupole_coupling_size_MHz": 118, "highest_NQR_line_MHz": 19.5}, "F1": {"Vzz_1e21_V_per_m2": -7.77, "asymmetry": 0.1}, "F2": {"Vzz_1e21_V_per_m2": 5.3, "asymmetry": 0.89}}}, "structure": {"cell": {"a": 6.909, "b": 7.492, "c": 3.978}, "sites": [["Bi", "4c", 0, 0.2378, 0.25], ["F", "4c", 0, 0.9184, 0.25], ["F", "8g", 0.1925, 0.6313, 0.25]], "relaxed_in": "r²SCAN+rVV10", "starting_structure": "a calculated one from the Alexandria database"}, "ground_state": {"method": "r²SCAN+rVV10", "program": "dft", "energy_above_hull_meV_per_atom": 54, "magnetic_order": "none"}, "notes_on_the_results": {"notes": ["By Löwdin's projections, Bi's p orbital along the axis of Vzz holds 0.43 electrons, and the two across it 0.42 each on average. These counts move charge from anions to cations, so they compare only between sites with like neighbours, and to about 0.03 electron. In our tests an imbalance of under 0.2 electron followed the gradient poorly.", "Where the asymmetry is near 1, Vzz's sign and axis say little.", "The remaining notes are on the crystal's structure and ground state.", "The crystal's relaxation moved far from the starting structure.", "The crystal's strongest bonds, judged by their lengths, formed layers before its relaxation, and now form a three-dimensional network.", "The crystal lies 54 meV per atom above another structure of this formula, one from the Materials Project in space group Pnma."]}, "run_times": {"this_property": ["r²SCAN+rVV10 single point with electric field gradients (8 atoms, 360 k-points, 800 eV cutoff): 21 s on 4 vCPUs (Intel Xeon).", "r²SCAN+rVV10 single point (8 atoms, 360 k-points): 13 s on 4 vCPUs (Intel Xeon).", "Together these used 2.3 vCPU-minutes."]}}